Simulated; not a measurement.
{"formula": "CuSc5Te8", "space_group": "F-43m", "property": "effective masses", "method": {"name": "r²SCAN+rVV10 without spin–orbit coupling or phonons, as the bare bands' conductivity masses, averaged over each edge's carriers at 300 K", "program": "The DFT code and BoltzTraP2 26.3.1", "known_error": "In our tests against HSE06 with spin–orbit coupling, r²SCAN's mean masses were 8% off for the electrons of 12 semiconductors and 13% off for the holes of nine, which were mostly too light."}, "notes": ["The distance to the next band is the least at one k-point, among the states within 0.1 eV of the edge.", "Spin–orbit coupling on its heavy atoms can change the masses markedly.", "Spin–orbit coupling splits a degenerate valence top, and in our tests on nine cubic crystals made the holes' density-of-states mass 1.8 times lighter.", "The remaining notes are on the crystal's structure and ground state.", "r²SCAN+rVV10 puts Cu's and Ag's filled d levels too high, so such a compound's gap is typically 0.6 to 1.1 eV too narrow, and can close.", "With spin–orbit coupling a gap in r²SCAN+rVV10 is usually too narrow, so it needn't be nearer the real one than the gap without."], "structure": {"cell": {"a": 11.921}, "sites": [["Cu", "4a", 0, 0, 0], ["Sc", "4c", 0.25, 0.25, 0.25], ["Sc", "16e", 0.6316, 0.6316, 0.6316], ["Te", "16e", 0.3836, 0.3836, 0.3836], ["Te", "16e", 0.8739, 0.8739, 0.8739]], "relaxed_in": "r²SCAN+rVV10", "starting_structure": "a calculated one from the Alexandria database"}, "values": {"electron_mass_mₑ": 0.6, "electron_density_of_states_mass_mₑ": 0.55, "effective_density_of_conduction_states_at_300_K_per_cm3": 1e+19, "conduction_bottom_at": "Γ", "distance_to_the_next_conduction_band_eV": 0.17, "hole_mass_mₑ": 0.98, "hole_density_of_states_mass_mₑ": 2.1, "effective_density_of_valence_states_at_300_K_per_cm3": 7.7e+19, "valence_top_at": "Γ", "distance_to_the_next_valence_band_eV": 0.0}, "ground_state": {"method": "r²SCAN+rVV10", "program": "dft", "energy_above_hull_meV_per_atom": 70, "magnetic_order": "none"}, "notes_on_the_results": {"notes": ["Three bands meet at the valence top, to within 5 meV."]}, "run_times": {"this_property": ["r²SCAN+rVV10 single point with band energies (14 atoms, 4×4×4 k-mesh, bands at 10 k-points): 17 s on 4 vCPUs (AMD EPYC).", "r²SCAN+rVV10 single point with band energies, 5 runs (14 atoms, 4×4×4 k-mesh): from 12 s (bands at 30 k-points) to 59 s (bands at 320 k-points) on 16 vCPUs (AMD EPYC), summing to 2.8 min.", "BoltzTraP2, band interpolation and Boltzmann transport (14 atoms, 6 bands, 133 irreducible k-points): 7 s on 4 vCPUs (Intel Xeon).", "Together these used 46 vCPU-minutes."]}}